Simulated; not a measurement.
{"formula": "BaTi4O9", "space_group": "Pmmn", "property": "relaxed structure and ground state", "method": {"name": "HSEsol", "program": "dft", "in_general": "The crystal is relaxed with density functional theory in a plane-wave PAW code, using HSEsol, a hybrid of PBEsol with a quarter of exact exchange at short range, with spin. DFT starts from a learned potential's guess (PET-MAD or PET-OMat) where that lies near the starting structure, and from the starting structure too where the guess goes far. A few collinear magnetic orders are tried wherever a moment survives, and the relaxation keeps the starting symmetry unless such an order lowers it. All this is at 0 K, for perfectly ordered crystals, without zero-point energy, spin–orbit coupling, a Hubbard U or long-range dispersion forces. Here r²SCAN relaxes each crystal first and searches its magnetic orders. HSEsol then relaxes it again on a coarser k-mesh, and its energy is corrected to the usual mesh by the change that r²SCAN shows between the two. In HSE06, where we tested it, that leaves an error of about 2 meV per atom in an insulator, and up to 20 in a metal. Where both functionals give a crystal no moments and a gap of over 0.15 eV, and r²SCAN shows that the coarser mesh displaces its structure, that is corrected in the same way.", "caveats": ["HSEsol keeps HSE06's screening length, which HSE06's authors chose partly by its agreement with 13 solids' measured band gaps, and this crystal may have been among them."]}, "values": {"volume_Å3_per_atom": 12.08, "density_g_per_cm3": 4.64, "formation_energy_eV_per_atom": -3.324, "band_gap_eV": 4.51, "least_direct_gap_eV": 4.76, "magnetic_order": "none"}, "structure": {"origin_choice": 2, "cell": {"a": 3.749, "b": 14.431, "c": 6.25}, "sites": [["Ba", "2a", 0.25, 0.25, 0.2138], ["Ti", "4e", 0.25, 0.5379, 0.6942], ["Ti", "4e", 0.25, 0.6284, 0.2471], ["O", "2b", 0.25, 0.75, 0.1594], ["O", "4e", 0.25, 0.0099, 0.3494], ["O", "4e", 0.25, 0.0991, 0.7592], ["O", "4e", 0.25, 0.5954, 0.9378], ["O", "4e", 0.25, 0.6512, 0.5432]], "relaxed_in": "HSEsol", "starting_structure": "a calculated one from the Materials Project", "before_relaxation": {"space_group": "Pmmn", "origin_choice": 2, "cell": {"a": 3.797, "b": 14.599, "c": 6.331}, "sites": [["Ba", "2a", 0.25, 0.25, 0.2123], ["Ti", "4e", 0.25, 0.5378, 0.6934], ["Ti", "4e", 0.25, 0.628, 0.2461], ["O", "2b", 0.25, 0.75, 0.1608], ["O", "4e", 0.25, 0.0104, 0.3493], ["O", "4e", 0.25, 0.0991, 0.7593], ["O", "4e", 0.25, 0.5957, 0.9381], ["O", "4e", 0.25, 0.6509, 0.5425]]}}, "notes_on_the_results": {"notes": ["Relaxed BaTi₄O₉: space group Pmmn, 28 atoms in the primitive cell, 12.08 Å³ per atom, 4.64 g/cm³", "Neighbours: Ba has 10 O (4 at 2.80, 2 at 2.99 and 4 at 3.06 Å) [4 more O at 3.57 to 3.58 Å]. Ti1 has 6 O (5 at 1.73 to 2.02 and 1 at 2.26 Å) [TiO₆ octahedron, uneven bonds, angles 78 to 107°]. Ti2 has 6 O at 1.84 to 2.10 Å [TiO₆ octahedron, uneven bonds, angles 78 to 102°]. O1 has 2 Ti at 1.84 Å (145° apart) and 2 Ba at 2.99 Å. O2 has 4 Ti (2 at 1.94, 1 at 2.10 and 1 at 2.26 Å). O3 has 3 Ti (2 at 1.92 and 1 at 2.02 Å). O4 has 2 Ti at 1.73 and 1.99 Å (165° apart) and 2 Ba at 3.06 Å. O5 has 2 Ti at 1.88 and 1.89 Å (110° apart) and 2 Ba at 2.80 Å. The shortest Ti–Ti distance is 3.07 Å, Ba–Ti 3.64 Å and Ba–Ba 3.75 Å.", "Formation energy: −3.324 eV per atom, from bcc Ba (space group Im-3m), ω-Ti (space group P6/mmm, ferrimagnetic in the lowest state that our search found in HSEsol, unlike the real metal; HSEsol puts this form 27 meV per atom lower than hcp Ti) and O₂ molecules.", "Magnetism: no moments.", "r²SCAN had relaxed the crystal to 12.46 Å³ per atom.", "Band gap (HSEsol): 4.51 eV, indirect, from the zone-boundary point k = (0.5, 0.5, 0.5) to Γ. The least direct gap is 4.76 eV, at Γ. On this structure r²SCAN's gap is 3.35 eV, and its least direct gap is 3.58 eV. Here k is in the reciprocal axes of the conventional cell."]}, "run_times": {"this_calculation": ["r²SCAN single point, 2 runs (28 atoms): 6 s (12 k-points) and 18 s (24 k-points, spin-polarised) on 4 vCPUs (AMD EPYC).", "r²SCAN single point, 2 runs (28 atoms, 112 k-points): 7 to 9 s each on 16 vCPUs (AMD EPYC).", "r²SCAN relaxation (28 atoms, 24 k-points, 8 steps): 13 s on 16 vCPUs (AMD EPYC).", "HSEsol relaxation (28 atoms, 12 k-points, 9 steps): 6.2 min on 16 vCPUs (AMD EPYC).", "r²SCAN single point with band energies, 2 runs (28 atoms, 24 k-points): 5 s (bands at 22 k-points) and 9 s (bands at 57 k-points) on 16 vCPUs (AMD EPYC).", "HSEsol single point with band energies (28 atoms, 18 k-points, bands at 3 k-points): 73 s on 16 vCPUs (AMD EPYC).", "Together these used 2.2 vCPU-hours."]}}